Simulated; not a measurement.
{"material": "amorphous Ta₆₀La₂₄Al₁₆ oxide", "nominal_atomic_percent": {"Al": 5.16, "La": 7.74, "O": 67.74, "Ta": 19.35}, "how_its_cells_were_made": "The learned potential PET-MAD-S 1.6 cooled 6 melts of about 99 atoms (starting temperature 3900 to 4400 K) at 85 to 97 K/ps, with its pressure corrected to DFT's, to 45% of their starting temperature, and then to 300 K in a few ps. VASP, in r²SCAN+rVV10 without spin, then relaxed each glass's atoms and volume at 0 K. Springs kept the hot anions from pairing. So fast a quench leaves more disorder than a real glass has, and the composition may really crystallise or unmix.", "cells": 6, "density": {"method": "The volume that VASP's r²SCAN+rVV10 gave after the learned potential's quench.", "known_error": "It was 4% from the measured density (root mean square) in 45 oxide glasses and dense films.", "g_per_cm3": 7.05}, "thermal_conductivity": {"method": "Calculated by the harmonic theory of Allen and Feldman, in r²SCAN+rVV10 without spin, by our plane-wave PAW DFT code. That relaxed each cell's atoms again at its volume, to 0.003 eV/Å, and found its force constants by perturbation theory, at 500 eV and Γ. They were interpolated to 4×4×4 wavevectors, with the long-ranged forces of the Born charges. A mode's diffusivity sums its couplings to the others by the heat flux, and we gave that sum's delta function a Gaussian's standard deviation of 1.1 meV, which is four spacings of the lower half of the modes. The modes have Bose–Einstein statistics, and the structure is frozen at every temperature. Anharmonicity, the long free paths of sound waves, any electrons' heat and a film's interfaces are left out.", "known_error": "It usually reads low, and it failed its check on films. For about 55 bulk oxide glasses at room temperature, it gave a median 0.8 of the measured value, and 0.65 to 1.1 for eight in ten. About a quarter of those were measured as diffusivities, which we multiplied by our own heat capacities. For 19 oxide and nitride films the median was 0.8 too, but that range was 0.5 to 1.6, and it predicted the changes between one laboratory's films no better than assuming none. In–Zn and In–Ga–Zn oxides read 0.45 to 0.75, and no oxide of Hf or Zr could be checked. Other temperatures are nearly unchecked, and the cold values can be much lower still, as Si₃N₄'s was at 100 K.", "numerical_tests": "In tests on three to fourteen oxide cells each, other k-points, a higher cutoff or HSE06 moved the value at 300 K by under 2%. Twice the atoms moved Al₂O₃'s by 2%, and SiO₂'s by −1 ± 8%. VASP's force constants, with our own sum, agreed within 3% in two cells.", "cautions": ["Some of these results are doubtful; see the notes after them."], "at_300_k_w_per_m_k": 0.7, "its_standard_error_over_the_cells": 0.02, "by_cell_at_300_k_w_per_m_k": {"1": 0.752, "2": 0.699, "3": 0.744, "4": 0.697, "5": 0.655, "6": 0.656}, "thermal_diffusivity_at_300_k_mm2_per_s": 0.311, "by_temperature_w_per_m_k": {"100 K": 0.36, "150 K": 0.486, "200 K": 0.58, "250 K": 0.649, "300 K": 0.7, "400 K": 0.767, "500 K": 0.805, "600 K": 0.828}, "notes_on_the_results": {"cautions": ["In cell 3, some interpolated modes away from Γ are imaginary, and are left out."]}}, "minimum_thermal_conductivity": {"method": "Cahill and Pohl's formula, for comparison, with the speeds of sound from Voigt's averages of VASP's r²SCAN+rVV10 elastic constants. For those a learned potential proposed how the ions follow a strain.", "known_error": "For about 75 oxides and nitrides, the value at 300 K was a median 1.0 times the measured one, and 0.7 to 1.6 for eight in ten. Such cells' Young's moduli average about a fifth under the measured ones, so the speeds are probably a tenth low.", "longitudinal_and_transverse_speeds_km_per_s": [4.41, 2.27], "at_300_k_w_per_m_k": 0.8, "at_high_temperature_w_per_m_k": 0.87}, "thermodynamics": {"method": "Our harmonic sums over the same r²SCAN+rVV10 modes of our DFT code, at constant volume.", "known_error": "They weren't checked against measurements. They leave out anharmonicity, expansion, the glass transition and the configurational entropy.", "heat_capacity_j_per_g_k": {"100 K": 0.138, "150 K": 0.202, "200 K": 0.252, "250 K": 0.29, "300 K": 0.319, "400 K": 0.357, "500 K": 0.379, "600 K": 0.393}, "vibrational_entropy_at_300_k_j_per_k_and_mole_of_atoms": 20.4, "zero_point_energy_mev_per_atom": 70.8}, "vibrations": {"method": "Our sums over the same harmonic r²SCAN+rVV10 modes and Allen–Feldman diffusivities of our DFT code, with the cells pooled. A participation ratio is 1 where all atoms share a mode's energy equally.", "known_error": "They weren't checked against measurements. In four cells of various glasses, VASP's wavenumbers agreed within about 5 cm⁻¹ (root mean square). So small a cell describes the lowest band poorly, and overstates a localised mode's participation ratio.", "columns": ["per cent of the modes", "their mean diffusivity in mm²/s", "per cent of the conductivity at 300 K", "their mean participation ratio at Γ", "per cent of the infrared intensity at Γ, by the Born charges of every cell"], "by_wavenumber_per_cm": {"0 to 100": [11.3, 0.496, 24.2, 0.22, 1.1], "100 to 200": [17.8, 0.322, 23.9, 0.32, 6.1], "200 to 300": [15.6, 0.272, 16.3, 0.38, 12.9], "300 to 400": [13.6, 0.294, 13.9, 0.35, 17.4], "400 to 500": [11.3, 0.24, 8.1, 0.28, 14.2], "500 to 600": [9.2, 0.227, 5.3, 0.22, 17.4], "600 to 700": [8.3, 0.254, 4.3, 0.22, 14.7], "700 to 800": [5.6, 0.29, 2.7, 0.21, 9.5], "800 to 900": [4.7, 0.185, 1.1, 0.14, 4.5], "900 to 1000": [2.3, 0.104, 0.2, 0.08, 2.1], "1000 to 1100": [0.1, 0.044, 0.0, 0.02, 0.2]}}, "dielectric_response": {"method": "Perturbation theory in r²SCAN+rVV10 by our DFT code, on a shifted 2×2×2 mesh, with the ions' part from the harmonic modes at Γ. One soft mode can dominate that part in a cell, so these are medians over every cell.", "known_error": "These weren't themselves checked against measurements. In 356 oxide cells both constants were a median 2% above those of a method in VASP, whose static constant erred by about 25% against measured oxides. That one was 1.6 to 1.8 times too high for five of nine films with much La or Zr, and only 0.4 to 0.6 of the four highest measured constants, those of Nb₂O₅, SrTa₂O₆, LaLuO₃ and a bismuth borate.", "electronic_dielectric_constant": 4.11, "static_dielectric_constant": 18.6, "mean_born_charges_e": {"Al": 3.11, "La": 4.38, "O": -2.37, "Ta": 5.72}}, "run_times": ["r²SCAN+rVV10 relaxation, perturbation theory with a field and Allen–Feldman sums in our DFT code, 6 runs (99 to 100 atoms): 560 to 674 s each on 16 vCPUs (AMD EPYC)."]}